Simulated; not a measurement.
{"property": "capture of carriers at a defect's level", "host": "Hf₀.₅Zr₀.₅O₂ in hafnia's polar orthorhombic form, with Hf and Zr in alternate (001) planes", "formula": "HfZrO4", "space_group": "Pc", "defect": "Ga on a site of Hf next to La on a site of Zr", "symbol": "Ga_Hf–La_Zr", "level": "(-2/-3)", "method": "Every value is calculated by DFT, and not measured, in our plane-wave PAW DFT code. Each is under its method's name: the screened hybrid HSE06; DD-r²SCAN, which is r²SCAN with a share of 1/ε∞ = 0.205 of unscreened exact exchange; the middle-range hybrid HISS; or plain r²SCAN, whose gap is too narrow. The cell has 144 sites, on r²SCAN's lattice, with one mean-value k-point and smooth cutoffs centred on 510 eV (HSE06 and HISS) and 540 eV (DD-r²SCAN and r²SCAN). Each charge's start came from a search of many sites, shapes and spins in r²SCAN and HSE06, on an earlier build. HSE06 relaxed those starts. To find two states that a downhill path joins, one charge's structure is then given the other charge and relaxed. Each method relaxed both states at those spins, and followed each along the line through the minima, with closed shells kept unpolarised. Lower electronic states were searched for at both minima's structures, and not at the other points. The points take a looser SCF tolerance than the default, which moved a test's energy by under 0.2 meV. Where the carrier leaves its orbital on the defect, the difference of the two curves is extended as a straight line. Levels have Kumagai and Oba's correction (Phys. Rev. B 89, 195205), and count from that method's own band edges. The ions beyond the cell are added, as a second vibration that a point charge displaces, to the relaxation energies, Huang–Rhys factors, light, barriers and cross-sections. Cross-sections follow Alkauskas, Yan and Van de Walle (Phys. Rev. B 90, 075202), on each method's anharmonic curves. All take HSE06's electron–phonon coupling with the bands within 26 meV of the edge, uncorrected for the cell's charge, and a point charge's Sommerfeld factor at HSE06's harmonic mean mass. That analysis is by our own code. There is no spin–orbit coupling, dispersion term, vibrational entropy or narrowing of the gap by vibrations.", "lab_check": {"result": "This kind missed most of the marks that were set before it was compared with measurements. Only its levels passed. The figures are HSE06's, mostly for Si, Ge and GaN, and no gate oxide or silicon nitride was checked.", "levels": "Passed in HSE06 and DD-r²SCAN, and missed in the other two. 55 of 57 were found, and missed by 0.13 eV on average (10% of the gap), and by up to 0.67. DD-r²SCAN's missed by 0.13, HISS's by 0.18 and r²SCAN's by 0.28. Differences within a host missed by 0.14 eV, which is 90% of their mean size, though those over 0.2 eV had the right sign in 93% of pairs. The only three in oxides (Ga₂O₃ and ZnO) were all about 0.4 eV too shallow (34 to 71% of their depth). HSE06's gaps of GaN and AlN are 8% too narrow, and the other hybrids' 5 to 16% too wide. Oxides' gaps may be further off.", "relaxation_energies": "Missed. 20 were too large by 0.17 eV on average (53% of the measured mean), as an offset and not a factor, and the other hybrids' were larger still. In GaN about 0.07 eV of that comes from how the measured ones are defined. Changes within a host were good to 28%, and those over 0.1 eV had the right sign in 96% of pairs. Ten phonon energies were 37% too low, largely as they leave out the ions beyond the cell.", "light": "Missed. All 16 energies were too low, by 0.45 eV on average (17%; DD-r²SCAN's missed by 12% and HISS's by 11%) and by up to 1.3 in ZnO, though changes over 0.2 eV within a host all had the right sign. Ten widths in GaN were within 11% on average, but their order was unreliable.", "cross_sections": "Missed badly. 30 of 44 got a value. The 16 that release under three times their relaxation energy were off by a median factor of 10, and by up to 10⁵. The other 14 were off by a median factor of about 6,000, and by up to 10¹⁰ or more, nearly all too low, as were all 7 at attractive centres.", "barriers": "Missed. The cross-sections' own had a value for only 11, which missed by 0.02 eV on average, or as much as their size. Of the 16 classical barriers on the curves, 8 were under 0.1 eV, and the rest were 0.12 to 2.3 eV. So a high barrier or a small cross-section here doesn't show that the real capture is slow."}, "known_error": "A random sample, of 69 levels of 25 defects, was repeated in HSE06 in a cell about twice as large, at one k-point. In gaps over 2 eV the levels moved by 0.3% of the gap on average, the relaxation energies by 1.5% of their mean and the barriers by 5% of theirs. In narrower gaps those were 1.3%, 7% and 27%, the last mostly in a few cases. Cross-sections typically moved under twofold, but at worst by over 10⁵ (in Ge). By the later, fuller set of those repeats, about one in nine distances between the minima, and one in seven Huang–Rhys factors, moved by 10% or more. Searching 26 crossings in all coordinates changed their barriers by about 20% of their mean, and lowered 5 by over 0.1 eV. In a small cell, VASP's HSE06 repeated 172 sums of the two relaxation energies to 0.3% of their mean in the wider gaps, and to 0.5% in the narrower. In one more it ended in another electronic state, and was 55% higher. A barrier that rests on an extended curve is rough. Searching 61 defects again, with three times the random moves, found a lower state at 7 of their 183 stable charges (4%).", "definitions": "Q is the mass-weighted distance along the straight line from the higher charge's minimum (x = 0) to the lower's (x = 1). A charge's relaxation energy is its energy at the other's structure above its own minimum. Its phonon energy is from the cell's curvature along Q about that minimum, and its Huang–Rhys factor counts the phonons in its relaxation. A barrier on the curves is the least classical energy at which the two states meet, with the carrier at its band's edge. Tunnelling or a crossing off the line can make a real activation energy far lower, and a repulsive centre's field adds to it. Marcus's is (released − λ)²/4λ, for the mean relaxation energy λ, where the two are within twofold. A capture is inverted if it releases more than the final charge's relaxation energy. Light's energies are vertical ones, between the level and that band's edge. They're given where they lie in the gap and both charges keep the carrier on the defect, and don't show that it glows. A width is at half height, for a Gaussian. It takes one vibration along the line for all those in the cell, and so is narrower than they would give wherever soft and stiff ones both take part. A cross-section is for direct capture by many phonons alone, into one final structure, and is the coefficient over √(3kT/m), with the density-of-states mass. It leaves out capture through excited or hydrogen-like states, other vibrations, Auger capture and light, so a real one can be far larger. The carrier is taken to be in its band, though many oxides trap holes by themselves. A host's atom between the sites, with an empty site beside it, has sometimes just swung aside by about 1 Å, with its bonds whole. A small v is a vacancy.", "notes_with_values_in_HSE06_unless_they_name_another_method": ["In this host HSE06 traps a hole with no defect, about 0.35 eV from its band's edge. So a defect binds one only by as much as its level is deeper than that.", "Some of these results are doubtful; see the notes after them."], "band_gap_eV": {"HSE06": 5.62, "DD-r²SCAN": 6.33, "HISS": 6.49, "r²SCAN": 4.47}, "level_above_valence_band_eV": {"HSE06": 5.66, "DD-r²SCAN": 6.06, "HISS": 6.37}, "distance_between_the_minima_u½Å": {"HSE06": 1.97, "DD-r²SCAN": 2.0, "HISS": 1.79}, "longest_move_of_an_atom_Å": {"HSE06": 0.17, "DD-r²SCAN": 0.18, "HISS": 0.17}, "part_of_each_relaxation_energy_from_ions_beyond_the_cell_eV": 0.29, "states": [{"charge": -2, "net_spin_μB": 0, "structure_in_HSE06": "One Ga lies on a 7-fold site of Hf, with 5 O at 1.87 to 2.33 Å. One La lies on a 7-fold site of Zr, with 8 O at 2.27 to 2.81 Å. Those two atoms are 3.61 Å apart.", "relaxation_energy_eV": {"HSE06": 0.87, "DD-r²SCAN": 0.94, "HISS": 0.99}, "phonon_energy_meV": {"HSE06": 36, "DD-r²SCAN": 37, "HISS": 43}, "Huang_Rhys_factor": {"HSE06": 20.0, "DD-r²SCAN": 21.0, "HISS": 20.0}}, {"charge": -3, "net_spin_μB": 1, "structure_in_HSE06": "One Ga lies on a 7-fold site of Hf, with 6 O at 1.87 to 2.38 Å. One La lies on a 7-fold site of Zr, with 8 O at 2.27 to 2.81 Å. Those two atoms are 3.63 Å apart.", "relaxation_is_a_rough_one_from_an_extended_curve_in": "HSE06, DD-r²SCAN and HISS", "relaxation_energy_eV": {"HSE06": 0.65, "DD-r²SCAN": 0.74, "HISS": 0.74}, "phonon_energy_meV": {"HSE06": 29, "DD-r²SCAN": 32, "HISS": 39}, "Huang_Rhys_factor": {"HSE06": 16.0, "DD-r²SCAN": 18.0, "HISS": 15.0}}], "electron_capture": {"reaction": "Ga_Hf–La_Zr(-2) + e⁻ → Ga_Hf–La_Zr(-3)", "centre": "repulsive", "energy_released_eV": {"HSE06": -0.04, "DD-r²SCAN": 0.27, "HISS": 0.13}, "barrier_rests_on_an_extended_curve_in": "HSE06 and DD-r²SCAN", "barrier_on_the_curves_eV": {"DD-r²SCAN": 0.08}, "Marcus's_barrier_eV": {"HSE06": 0.21, "DD-r²SCAN": 0.1, "HISS": 0.16}, "absorbed_light_that_frees_the_carrier_eV": {"HSE06": 0.83, "DD-r²SCAN": 1.21, "HISS": 1.11}, "direct_multiphonon_cross_section_at_300_K_cm²": {"HSE06": 6.4e-21, "DD-r²SCAN": 8.3e-19, "HISS": 3.5e-20}, "its_range_among_the_hybrids_in_decades": 2.1, "in_HSE06": {"coupling_eV_per_u½Å": 0.058, "coupling_taken_at": "Ga_Hf–La_Zr(-3)", "Sommerfeld_factor_at_300_K": 0.0004, "coefficient_at_300_K_cm³_per_s": 5.6e-14, "cross_section_cm²": {"150 K": 5.6e-24, "450 K": 1.3e-19}, "its_activation_energy_near_300_K_eV": 0.22}}, "hole_capture": {"reaction": "Ga_Hf–La_Zr(-3) + h⁺ → Ga_Hf–La_Zr(-2)", "centre": "attractive", "energy_released_eV": {"HSE06": 5.66, "DD-r²SCAN": 6.06, "HISS": 6.37}, "barrier_on_the_curves_eV": {"HSE06": "over 2.5", "DD-r²SCAN": "over 2.5", "HISS": "over 2.5"}, "Marcus's_barrier_eV": {"HSE06": "over 2.5", "DD-r²SCAN": "over 2.5", "HISS": "over 2.5"}, "emitted_light_eV": {"HSE06": 4.79, "DD-r²SCAN": 5.12, "HISS": 5.38}, "its_width_at_0_K_eV": {"HSE06": 0.52, "DD-r²SCAN": 0.53, "HISS": 0.55}, "doubts_on_the_cross_section": "In HSE06 the capture releases over three times its relaxation energy, where one vibration gives far too little, and other routes usually take over. The coupling along the line is very weak, as it is where symmetry forbids it, so other vibrations, or a band just past the edge, may carry the capture. An attractive centre often captures much faster through its hydrogen-like states.", "direct_multiphonon_cross_section_at_300_K_cm²": {"HSE06": "under 1e-24", "DD-r²SCAN": "under 1e-24", "HISS": "under 1e-24"}, "in_HSE06": {"coupling_eV_per_u½Å": 0.001, "coupling_taken_at": "Ga_Hf–La_Zr(-3)", "Sommerfeld_factor_at_300_K": 27.0}}, "agreement_between_methods": {"the_level_lies": {"outside the gap": "HSE06", "in the gap's upper half": "DD-r²SCAN and HISS"}, "the_lower_barrier_on_the_curves_is": {"the electron's": "HSE06, DD-r²SCAN and HISS"}, "the_electron's_capture_is": {"not inverted": "HSE06, DD-r²SCAN and HISS"}, "the_hole's_capture_is": {"inverted": "HSE06, DD-r²SCAN and HISS"}, "range_of_λ_among_the_hybrids_as_percent_of_its_mean": 13}, "atoms_in_HSE06": {"orbital_that_takes_the_carrier": "By Löwdin's projections at x = 0.5 and one k-point, which can make like atoms differ, it has 40% on Zr4 (mostly d), 8% on Zr5 (mostly d) and 8% on Hf1 (mostly d), and 75% on the half of the atoms that is furthest from the defect.", "bonds_and_near_distances_that_change_most_Å_from_-2_to_-3": ["O14–Zr3 3.140 → 2.979", "Zr2–O13 2.261 → 2.137", "Zr4–O16 2.139 → 2.214", "O13–Zr4 2.124 → 2.196", "O11–Zr1 2.852 → 2.922", "O12–Hf1 2.236 → 2.306"], "columns": "atom | place at x = 0, in Å from the defect's middle | move to x = 1, in Å | moments at x = 0 and 1, in μB | Bader charges likewise", "nearest_atoms": ["Ga1 | 0.03 -1.26 -1.29 | 0.04 0.02 0.00 | 0.00 0.00 | 2.03 2.02", "La1 | -0.03 1.26 1.29 | 0.00 0.02 0.03 | 0.00 0.00 | 2.19 2.18", "O1 | 0.89 -0.50 0.19 | -0.02 0.00 0.04 | 0.00 0.00 | -1.36 -1.36", "O2 | -0.76 0.31 -2.00 | 0.00 0.00 0.00 | 0.00 0.00 | -1.36 -1.37", "O3 | 1.10 -2.47 -2.41 | 0.00 -0.01 0.00 | 0.00 0.00 | -1.38 -1.38", "O4 | -1.16 -2.28 -0.10 | 0.01 0.00 -0.01 | 0.00 0.00 | -1.37 -1.37", "O5 | 1.31 2.56 2.65 | 0.03 0.03 0.00 | 0.00 0.01 | -1.38 -1.39", "O6 | -1.55 -2.35 -2.61 | -0.01 -0.01 -0.01 | 0.00 0.00 | -1.36 -1.36", "O7 | -2.06 0.34 0.46 | 0.01 0.00 0.00 | 0.00 0.00 | -1.35 -1.35", "O8 | -0.83 0.36 3.35 | 0.00 0.00 0.02 | 0.00 0.00 | -1.37 -1.37", "O9 | -1.30 2.87 -0.06 | 0.00 0.00 0.00 | 0.00 0.00 | -1.40 -1.40", "O10 | 1.54 2.57 -0.06 | -0.01 -0.01 -0.01 | 0.00 0.00 | -1.38 -1.39", "O11 | 1.91 0.00 -2.27 | 0.00 -0.05 0.05 | 0.00 0.00 | -1.34 -1.34", "O12 | -1.47 2.83 2.63 | 0.00 -0.01 -0.01 | 0.00 0.00 | -1.38 -1.38", "Zr1 | -0.12 1.36 -3.74 | -0.01 0.00 -0.02 | 0.00 0.00 | 2.74 2.74", "Hf1 | 0.14 3.81 3.84 | 0.05 0.01 0.04 | 0.00 0.10 | 2.77 2.71", "O13 | 1.41 2.42 5.12 | -0.09 -0.15 0.02 | 0.00 0.04 | -1.39 -1.42", "O14 | 1.86 4.90 3.07 | -0.04 0.08 -0.11 | 0.00 0.02 | -1.38 -1.39", "O15 | 0.70 -0.27 5.65 | -0.03 -0.06 0.05 | 0.00 0.00 | -1.38 -1.38", "Zr2 | -0.19 1.42 6.37 | -0.02 0.00 0.00 | 0.00 0.03 | 2.73 2.72", "Zr3 | -0.17 6.49 1.29 | 0.01 -0.03 0.02 | 0.00 0.01 | 2.73 2.72", "Zr4 | 2.45 3.79 6.37 | -0.03 -0.03 -0.05 | 0.00 0.46 | 2.73 2.40", "Zr5 | -0.18 6.48 6.35 | 0.00 0.01 0.00 | 0.00 0.04 | 2.73 2.71", "O16 | 1.89 4.79 8.17 | -0.03 0.02 0.01 | 0.00 0.01 | -1.38 -1.38"]}, "curves_in_HSE06": {"columns": "x | Q in u½Å | the cell's energy in eV above its own minimum, of Ga_Hf–La_Zr(-2) | of Ga_Hf–La_Zr(-3). Brackets mark a point that the curve leaves out, as one charge's electrons are changing their state there or before it, and a dash one that wasn't obtained.", "points": ["-2.06 | -4.05 | 2.607 | (2.719)", "-1.52 | -2.99 | 1.405 | (1.548)", "-1.00 | -1.97 | 0.604 | (0.771)", "-0.49 | -0.96 | 0.141 | (0.323)", "0.00 | 0.00 | 0.000 | (0.170)", "0.25 | 0.49 | 0.037 | (0.141)", "0.50 | 0.99 | 0.148 | 0.080", "0.75 | 1.48 | 0.332 | 0.023", "1.00 | 1.97 | 0.588 | 0.000", "1.63 | 3.22 | 1.563 | 0.184", "2.12 | 4.19 | 2.643 | 0.618", "2.66 | 5.24 | 4.135 | 1.410", "3.21 | 6.33 | 6.035 | 2.608"]}, "host_crystal": {"primitive_cell_Å": ["0.0000 5.0511 0.0000", "-0.0077 0.0000 5.0781", "5.2654 0.0000 -0.0080"], "supercell_matrix": [[-2, 1, -1], [1, -2, -1], [-1, -2, 1]], "nearest_image_Å": 12.5, "means_over_directions_in_r²SCAN": {"optical_permittivity": 4.88, "static_permittivity": 23.6, "mean_longitudinal_optical_phonon_meV": 83}, "masses_of_one_band_and_valley_in_HSE06": {"electron": {"density_of_states": 1.8, "harmonic_mean": 1.8}, "hole": {"density_of_states": 2.5, "harmonic_mean": 1.7}}}, "notes_on_the_results": {"notes_with_values_in_HSE06_unless_they_name_another_method": ["This Ga_Hf–La_Zr(-3) lies 0.09 eV above the lowest that was found at that charge, and so is metastable. The level between the two charges' lowest states is at 5.57 eV from the valence band's edge.", "Ga_Hf–La_Zr(-3) is never the lowest charge (a negative U), by at least 0.11 eV: -2 and -4 are equal at 5.46 eV from the valence band's edge.", "In the search for starts this pair at -3 lay above its separated parts at every Fermi level, so there it isn't bound, and would last only while they can't move.", "In HSE06 the level lies outside the gap, so one of the two charges would give up its carrier to a band.", "In r²SCAN a carrier spread over the cell on relaxing, so there are no values.", "With no defect, this host traps electrons in HSE06, and this level is little deeper than that, if at all. "]}, "run_times": ["HSE06 relaxation and search for lower electronic states in our DFT code, 4 runs (144 atoms): 29 to 61 s each on one H100.", "HSE06 in our DFT code: both charges' relaxations, the points of both curves, and the searches for lower electronic states (144 atoms): 270 s on one H100.", "HSE06 relaxation of the perfect supercell, and band edges in the primitive cell, in our DFT code (144 atoms): 24 s on one H200.", "HSE06 electron–phonon couplings with the band edges in our DFT code (144 atoms): 114 s on one H100.", "DD-r²SCAN in our DFT code: both charges' relaxations, the points of both curves, and the searches for lower electronic states (144 atoms): 311 s on one H100.", "DD-r²SCAN relaxation of the perfect supercell, and band edges in the primitive cell, in our DFT code (144 atoms): 24 s on one H200.", "HISS in our DFT code: both charges' relaxations, the points of both curves, and the searches for lower electronic states (144 atoms): 301 s on one H100.", "HISS relaxation of the perfect supercell, and band edges in the primitive cell, in our DFT code (144 atoms): 34 s on one H200.", "r²SCAN in our DFT code: both charges' relaxations, the points of both curves, and the searches for lower electronic states (144 atoms): 1,054 s on 32 vCPUs (AMD EPYC 9755).", "r²SCAN relaxation of the perfect supercell, and band edges in the primitive cell, in our DFT code (144 atoms): 17 s on 32 vCPUs (AMD EPYC)."]}